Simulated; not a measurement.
{"formula": "Bi2O2(TeO3)", "space_group": "Aem2", "property": "point defect", "of": {"defect": "Sn on Bi's site", "site": ["Bi", "4c", 0.3763, 0.25, 0.4822]}, "method": {"name": "r²SCAN+rVV10 supercell at one k-point, searched from several starting structures in PBEsol, relaxed in VASP, given its energies by single points in our DFT code, corrected for its size, and set against HSE06's band edges", "program": "VASP 6.6.1 for the supercells' structures, with our DFT code for their energies, our DFT code for the band edges and the permittivity, and pydefect 0.10.1 for the correction", "known_error": "Twenty donors' levels were 0.15 eV from measured ones on average, but the seven deeper than 0.1 eV were 0.4 off and the worst 1.4; formation energies were 0.5 eV off for Schottky and Frenkel pairs, nearly all in halides, and a like calculation of neutral oxygen vacancies was 0.8 eV off. All those tests but the oxygen vacancies' had VASP's energies for the supercells, and not our DFT code's. The cells weren't relaxed again in our DFT code, which would usually change the energies only slightly."}, "notes": ["Only the nearest neighbours are listed, so longer bonds may be left out. In such a compound of Bi, HSE06's gap may be too wide as well as too narrow, and the levels' depths err with it. The edges' error also passes into the formation energies of charged states, and of those with a shallow or localised carrier.", "The remaining notes are on the crystal's structure and ground state.", "Without spin–orbit coupling, a wide gap in r²SCAN+rVV10 of an oxide of Bi is typically within about 10% of the measured edge of absorption."], "caution": "Some of these results are doubtful; see the notes after them.", "values": {"host_band_gap_eV": 3.14, "stable_charges": [1, -1], "transition_levels": [{"charges": "+1/-1", "above_valence_band_eV": 2.2, "below_conduction_band_eV": 0.94}], "formation_energy_with_fermi_level_at_valence_band_top_eV": {"+1": -0.53, "-1": 3.87}, "formation_energy_with_fermi_level_in_mid_gap_eV": 1.04, "growth_for_these_energies": {"favours_the_defect": "most", "chemical_potentials_from_elements_at_0_K_eV": {"Sn": -2.31, "Bi": -0.85}, "in_equilibrium_with": ["elemental Te", "solid Bi₂O(TeO₃)₂ from the Materials Project", "solid Bi₂Sn₂O₇ from OQMD"]}}, "structure": {"cell": {"a": 11.542, "b": 16.442, "c": 5.497}, "sites": [["Bi", "4c", 0.1208, 0.25, 0], ["Bi", "4c", 0.3763, 0.25, 0.4822], ["Bi", "8d", 0.1088, 0.085, 0.4682], ["Te", "8d", 0.3685, 0.0797, 0.9602], ["O", "4a", 0, 0, 0.2671], ["O", "4c", 0.2095, 0.25, 0.3492], ["O", "8d", 0.0186, 0.1606, 0.1884], ["O", "8d", 0.2349, 0.0454, 0.1216], ["O", "8d", 0.2965, 0.1593, 0.7682], ["O", "8d", 0.4336, 0.1449, 0.2061]], "relaxed_in": "r²SCAN+rVV10", "starting_structure": "a measured one from the Crystallography Open Database"}, "ground_state": {"method": "r²SCAN+rVV10", "program": "our DFT code", "energy_above_hull_meV_per_atom": 0, "magnetic_order": "none"}, "notes_on_the_results": {"notes": ["Charges from +1 to −1 were calculated, in a supercell of 96 atoms whose images lie 11.5 Å apart. There, at one mean-value k-point, away from Γ, VASP relaxed ten defect structures with PBEsol, and then, with r²SCAN+rVV10, the best at each charge that the defect held. A relaxation stops, often at its first step in the second functional, once it is predicted to gain under 4 meV more in the first or 8 meV in the second, and that gain is counted. One that runs out of steps may have up to 50 meV left. The size correction (after Kumagai and Oba) uses a static permittivity of 17 to 51 by axis. Of three sites it is on the one that is lowest at a charge of −1, by 0.21 and 0.23 eV in PBEsol. Its other charges were started only there, and on another site its levels may differ.", "Aligned by the mean electrostatic potential, HSE06's valence-band top lies 0.45 eV below r²SCAN+rVV10's, and its conduction-band bottom 0.23 eV above r²SCAN+rVV10's, whose gap is 2.47 eV with the supercell's settings. These values leave out spin–orbit coupling, which narrows the ground state's gap by 0.07 eV. Unless it is said below, a deep level stays put while those edges move, so its depth changes by that edge's shift.", "The formation energies and levels are from single points in our DFT code with r²SCAN+rVV10, at the same k-point, on the structures that VASP relaxed: the perfect cell's and the defect's at charges of +1, 0 and −1, and also as the trapped electron distorts it. The elements' energies are our DFT code's too, as the chemical potentials are. The structures, the spins and the orbitals that decide which states count are VASP's. So are r²SCAN's own gap and band edges above.", "The level (+1/−1) takes more than one electron at once (negative U), and there the charge 0 lies 0.13 eV higher with its electron self-trapped (and its self-interaction taken out).", "At a charge of −1, it has 5 O at 2.05 to 2.57 Å, where Bi had 5 O at 2.06 to 2.39 Å. At a charge of +1, it has 6 O at 1.96 to 2.15 Å, where Bi had 5 O at 2.06 to 2.39 Å, and lies 0.3 Å off the site, and 2 O atoms have moved 1.2 Å towards the defect's site.", "These further numbers aren't settled. The distortion that traps the electron costs 1.52 eV, so that its light would peak at 0.81 eV.", "With the Fermi level at the valence-band top, the formation energy is 1.80 eV at a charge of 0. By these runs that charge is never stable.", "O₂ is taken as no richer than at 1000 K and 1 bar, and all else is at 0 K. With the Fermi level less than 0.53 eV above the valence-band top its energy is below zero, so it would form until it had pushed the Fermi level back."]}, "run_times": {"this_property": ["Our DFT code, r²SCAN single point (32 atoms, 24 k-points): 40 s on 4 vCPUs (Intel Xeon 6975P-C).", "Our DFT code, r²SCAN single point (32 atoms, 96 k-points): 19 s on 16 vCPUs (AMD EPYC).", "Our DFT code, r²SCAN single point with band energies, 3 runs (32 atoms): from 35 s (48 k-points, bands at 4 k-points) to 1.9 min (24 k-points, bands at 28 k-points) on 4 vCPUs, summing to 3.4 min.", "Our DFT code, HSE06 single point with band energies (32 atoms, 24 k-points, bands at 1 k-point): 2.4 min on 32 vCPUs (AMD EPYC).", "Our DFT code, r²SCAN DFPT Γ-point phonons, permittivity and Born charges with their ground state (32 atoms, 45 k-points, further k-points of its own for the field's response): 11 s on one H100 GPU.", "Our DFT code, r²SCAN DFPT Γ-point phonons with their ground state (32 atoms, 120 k-points): 6.2 min on 16 vCPUs (AMD EPYC).", "pydefect, finite-size charge corrections, 17 runs: 2 to 5 s each on 4 vCPUs (AMD EPYC), summing to 49 s.", "Our DFT code, r²SCAN+rVV10 single point, 5 runs (96 atoms, 1 k-point): from 63 s to 2.2 min (both of those: charged cell) on 4 vCPUs (Intel Xeon), summing to 7.9 min.", "Our DFT code, r²SCAN+rVV10 single point with band energies, 2 runs (32 atoms, 48 k-points): 88 s (bands at 4 k-points) and 1.9 min (bands at 13 k-points) on 4 vCPUs (Intel Xeon).", "Its runs, timed or not, include those on the perfect crystal, and any on an element, but not those behind its hull of competing phases."]}}